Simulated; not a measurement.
{"formula": "Bi6O8S", "space_group": "R-3", "property": "pair of antisites", "of": {"defect": "O and S on each other's sites", "charge": 0}, "method": {"name": "r²SCAN supercell, relaxed in a fixed cell", "program": "dft", "known_error": "It wasn't checked against measurement; in our tests larger cells changed it by up to 0.52 eV, and may change it by more where the two atoms aren't neighbours or leave their sites."}, "notes": ["Only the neutral defect was calculated, though in a crystal with a gap a charged one may cost less.", "An element's sites are numbered in the order in which the structure lists them.", "The values leave out spin–orbit coupling.", "The remaining notes are on the crystal's structure and ground state.", "With spin–orbit coupling a gap in r²SCAN is usually too narrow, so it needn't be nearer the real one than the gap without."], "caution": "The crystal's structure or ground state is in some doubt; see the notes after the results.", "structure": {"cell": {"a": 6.885, "c": 20.487}, "sites": [["Bi", "18f", 0.0004, 0.3203, 0.428], ["O", "6c", 0, 0, 0.404], ["O", "18f", 0.0529, 0.6417, 0.8002], ["S", "3a", 0, 0, 0]], "relaxed_in": "r²SCAN", "starting_structure": "a calculated one from the Alexandria database"}, "values": {"energy_to_exchange_two_nearby_atoms_eV": null}, "ground_state": {"method": "r²SCAN", "program": "dft", "energy_above_hull_meV_per_atom": 26, "magnetic_order": "none"}, "notes_on_the_results": {"notes": ["Its energy isn't settled. One S lies 6.9 Å away, about as far as the supercell reaches, yet its bond to one Bi, which is 5.4 Å from the defect, goes from 3.04 to 3.33 Å. So the distortion may be that of the defect and its copies together, and a lone one's may differ. In a supercell of 60 atoms that repeats every 10.5 Å, the calculation gave 0.30 eV for the exchange of O1–S (4.23 Å). A lone swap's energy in this crystal may be very different, so nothing here counts as a value. A learned potential (PET-OMat) finds the crystal itself ready to distort, which may be its own error, so DFT started from the undistorted crystal. Other minima weren't looked for, and one may be lower.", "The remaining notes are on the crystal's structure and ground state.", "The crystal's relaxation moved far from the starting structure.", "Without spin–orbit coupling, a wide gap in r²SCAN of an oxide of Bi is typically within about 10% of the measured edge of absorption."]}, "run_times": {"this_property": ["The learned potential PET-OMat, relaxations of a supercell with an antisite pair (60 atoms, 2 defect positions): 81 s on 16 vCPUs (AMD EPYC).", "r²SCAN relaxation in a fixed cell, 3 runs (60 atoms, 9 k-points): from 48 s (7 steps) to 2.3 min (23 steps) on 16 vCPUs (AMD EPYC), summing to 4.6 min.", "r²SCAN single point, 6 runs (60 atoms): from 33 s (9 k-points, spin-polarised) to 68 s (3×3×3 k-mesh) on 16 vCPUs (AMD EPYC), summing to 4.3 min.", "r²SCAN single point, 2 runs (15 atoms): 12 s (36 k-points) and 19 s (108 k-points) on 4 vCPUs (AMD EPYC).", "Together these used 2.8 vCPU-hours.", "Its runs, timed or not, include those on the perfect crystal."]}}